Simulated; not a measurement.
{"material": "amorphous SiO₂/largely crystalline HfO₂ with an oxide layer of 75% Sr and 25% Ta", "family": "dipole layers between amorphous silica and largely crystalline hafnia", "design": {"dopant": "Sr", "codopant": "Ta", "share": 25}, "added_cations_1e14_per_cm2": {"Sr": 5.44, "Ta": 1.81}, "method": "Learned potentials made this structure. NEP89 quenched the two films, and PET-MAD relaxed them, and then, with every mass set to 25 u, melted the middle of the stack at 5000 K, held it at 3200 K for 4.5 ps, cooled it to 1400 K in 9 ps and then to 100 K, and relaxed it. r²SCAN at 500 eV (PAW, Γ point, dipole correction) then relaxed it for up to 12 steps, towards 0.12 eV/Å. Atoms tagged 0 stayed where the potentials put them, and those tagged 2 moved as one body. The undoped stacks' and crystalline oxides' values were calculated beforehand in the DFT code, with the same PAW files. A threshold shift is the vacuum step of a blank, which is the same stack with a layer of HfO₂, less this stack's.", "check_against_measurements": "This method missed its check: for six elements, differences between mean shifts were 0.32 V off, where 0.25 was allowed and predicting no change gives 0.44. That supports a large change's direction, and not its size. The other quantities are unchecked. Measured with Sr alone, in other stacks: the most negative of five caps of unknown dose (Kirsch et al., Applied Physics Letters, 2008), whose shifts were 0.25 to 0.6 V in size (Sivasubramani et al., VLSI Symposium 2007).", "limits": "There is no silicon channel, gate metal or fixed charge, and the layer was put at the interface by hand. The potentials have no explicit long-range electrostatics. PET-MAD's energies favour large dipoles more than r²SCAN's do, so it probably exaggerates differences between layers. The slab's free faces can set its gap. The melt's height is fixed by an assumed volume for each oxide, which the added thickness mostly repeats.", "note": "This is one small glass. Its step scatters from glass to glass by 0.6 to 1.2 V, depending on the layer, so only the mean of many is a prediction. A state's shares are as the DFT code divides it among the atoms, and another division would give other shares.", "zero_of_the_shifts": "The blank only adds HfO₂ to HfO₂, which should shift nothing, yet its vacuum step lies 0.26 ± 0.05 V from that of the stack with no layer, for an unknown cause. So the zero of these shifts is unsure by about that much, and those from the blank were mostly more negative than the measured ones.", "threshold_shift_of_all_cells_V": {"mean": -0.908, "standard_error": 0.078, "cells": 128, "mean_from_the_stack_with_no_layer": -0.643}, "r2SCAN": {"vacuum_step_hafnia_less_silica_eV": -0.975, "slab_gap_eV": 4.228, "highest_filled_state_shares": {"O": 0.96, "Si": 0.0, "Hf": 0.01, "Sr": 0.02, "Ta": 0.01}, "lowest_empty_state_shares": {"O": 0.4, "Si": 0.0, "Hf": 0.21, "Sr": 0.02, "Ta": 0.37}, "threshold_shift_V": -0.702, "largest_force_left_eV_per_angstrom": 0.059, "dopants": {"Sr": {"effective_coordination_number": 5.29, "oxygen_bond_angstrom": 2.557, "share_of_its_oxygens_on_Si": 0.36, "share_of_its_oxygens_on_Hf": 0.55}, "Ta": {"effective_coordination_number": 4.4, "oxygen_bond_angstrom": 1.908, "share_of_its_oxygens_on_Si": 0.0, "share_of_its_oxygens_on_Hf": 0.6}}, "Si_O_Si_bridges": 44, "oxygens_on_one_Si": 8, "O_O_bonds": 0}, "structure_from_the_learned_potentials": {"cell_angstrom": [10.5, 10.5, 29.0], "elements": "O O O O Si O O Si Si Si O O Si O O O O Si Si O O O O O Si Si O Si O O O O O Si Si Si O Si Si Si Si O O O O O O Si O O O O O O O O O O Si Si Si O O Si O O Si O O O Si O O O Hf O O Hf O O O Hf O O Hf O Hf Hf O O O O Hf Hf Hf O O O Hf Hf O O O O O O O Hf Hf Hf Hf O O Hf Hf O O O O Hf O O Hf Hf O Hf O Hf O O O Hf O O O O O O Hf O O O O O O O Sr O O O O Ta O Sr Sr Sr Sr O O Ta O Sr O", "tags": "0100101111100111011011101001101010000000011100100110101000010000011011102121121212222122211211122112222222111111122211111211211212121212222212111111111111111111111", "positions_angstrom": [[6.782, 2.084, 7.356], [9.501, 8.221, 10.887], [2.41, 1.189, 8.153], [6.141, 0.869, 5.116], [2.512, 4.536, 11.052], [6.708, 7.78, 6.384], [5.343, 7.376, 12.057], [10.236, 2.005, 10.86], [10.169, 4.819, 9.612], [6.476, 8.49, 11.634], [2.843, 3.546, 12.299], [4.824, 8.987, 5.237], [7.979, 6.825, 6.802], [5.12, 2.032, 12.069], [5.007, 5.991, 9.71], [1.031, 4.915, 10.554], [10.348, 5.186, 8.038], [2.301, 0.53, 9.631], [8.574, 7.408, 9.783], [9.706, 1.882, 7.758], [1.242, 1.447, 10.46], [7.646, 8.57, 12.761], [9.0, 5.847, 10.11], [5.014, 4.557, 7.553], [5.14, 0.823, 10.983], [10.426, 5.354, 6.422], [1.465, 5.712, 5.97], [0.773, 4.571, 16.358], [2.02, 9.455, 9.258], [2.702, 5.34, 8.248], [9.739, 3.32, 9.987], [10.083, 3.88, 5.866], [10.082, 2.323, 12.411], [9.359, 0.531, 8.592], [7.016, 2.098, 5.743], [4.957, 0.007, 5.844], [5.346, 5.989, 5.294], [6.513, 0.741, 8.213], [1.21, 9.049, 7.876], [5.143, 7.518, 5.904], [9.977, 2.309, 6.212], [7.074, 7.896, 10.243], [6.006, 1.545, 16.528], [9.964, 5.563, 16.252], [9.336, 6.486, 5.927], [7.905, 10.429, 8.231], [3.639, 0.521, 10.511], [2.366, 6.455, 7.121], [0.948, 1.643, 5.877], [5.793, 9.956, 11.596], [6.028, 1.201, 9.682], [7.331, 5.355, 6.992], [9.66, 6.863, 13.313], [8.602, 1.874, 5.403], [3.538, 3.836, 9.94], [1.222, 7.476, 7.666], [6.362, 3.542, 5.343], [3.753, 7.246, 6.767], [2.174, 0.802, 6.557], [4.767, 6.057, 11.323], [5.979, 4.816, 6.272], [10.334, 9.829, 8.152], [5.356, 10.391, 7.442], [4.13, 4.898, 8.869], [1.809, 9.721, 6.529], [3.146, 5.992, 11.504], [4.485, 3.417, 12.678], [3.577, 0.885, 5.736], [9.312, 0.836, 10.178], [5.33, 4.703, 12.026], [9.338, 8.261, 12.578], [8.545, 7.534, 8.122], [7.652, 5.528, 22.058], [0.658, 9.478, 18.064], [2.4, 6.647, 22.354], [5.82, 9.428, 19.954], [9.389, 1.666, 20.235], [9.402, 1.395, 22.355], [2.327, 4.146, 19.967], [7.65, 8.054, 21.865], [7.874, 4.257, 18.055], [4.15, 4.063, 23.454], [4.142, 2.807, 21.871], [5.901, 8.02, 23.817], [2.4, 1.398, 22.356], [0.787, 3.393, 15.287], [5.903, 6.646, 22.349], [4.15, 9.312, 23.452], [2.403, 5.213, 23.884], [2.441, 9.37, 19.87], [4.537, 0.103, 14.718], [0.648, 8.053, 21.868], [7.591, 8.291, 19.682], [2.273, 0.318, 18.422], [4.1, 3.021, 19.768], [5.904, 5.212, 23.878], [0.649, 2.804, 21.873], [7.662, 6.806, 18.232], [5.873, 0.433, 18.501], [5.902, 1.396, 22.354], [9.402, 2.768, 23.826], [2.398, 8.02, 23.824], [5.901, 10.46, 23.881], [2.402, 10.462, 23.882], [4.15, 0.281, 22.062], [7.65, 2.804, 21.87], [4.095, 4.327, 18.2], [9.421, 5.669, 18.474], [7.808, 3.011, 19.809], [0.628, 2.902, 19.75], [4.166, 8.233, 19.696], [0.674, 6.807, 18.311], [9.344, 9.374, 19.772], [0.651, 9.309, 23.453], [7.652, 9.308, 23.451], [9.402, 10.458, 23.882], [0.578, 1.535, 18.238], [0.67, 4.211, 18.003], [5.878, 6.877, 20.154], [9.411, 0.193, 18.119], [9.386, 6.898, 20.177], [7.652, 0.279, 22.064], [2.47, 5.592, 18.531], [5.897, 5.548, 18.425], [9.4, 8.017, 23.82], [0.627, 8.262, 19.728], [9.489, 4.228, 19.95], [7.653, 4.062, 23.45], [5.974, 1.64, 20.148], [9.4, 5.211, 23.88], [5.989, 4.133, 19.843], [0.652, 4.06, 23.457], [2.33, 1.632, 20.207], [5.9, 2.771, 23.822], [6.015, 4.616, 16.465], [0.652, 0.277, 22.063], [0.653, 5.526, 22.064], [2.4, 2.771, 23.827], [9.403, 6.645, 22.351], [4.142, 8.056, 21.868], [9.317, 10.373, 16.188], [4.15, 5.53, 22.063], [4.187, 6.816, 18.168], [2.409, 0.278, 16.392], [5.399, 8.247, 15.766], [4.222, 9.609, 17.928], [3.671, 2.346, 15.942], [2.207, 5.37, 16.4], [7.828, 1.796, 18.14], [2.466, 6.875, 20.186], [10.042, 9.441, 13.41], [7.142, 3.072, 16.582], [7.458, 9.701, 18.08], [7.019, 9.938, 15.063], [0.115, 1.092, 14.503], [4.272, 6.094, 15.152], [9.53, 4.473, 13.65], [4.574, 3.639, 14.237], [8.228, 2.942, 15.154], [3.857, 9.354, 15.858], [2.66, 8.11, 15.17], [0.259, 8.034, 15.536], [4.032, 1.602, 18.347]]}, "structure_after_r2SCAN": {"cell_angstrom": [10.5, 10.5, 29.0], "elements": "O O O O Si O O Si Si Si O O Si O O O O Si Si O O O O O Si Si O Si O O O O O Si Si Si O Si Si Si Si O O O O O O Si O O O O O O O O O O Si Si Si O O Si O O Si O O O Si O O O Hf O O Hf O O O Hf O O Hf O Hf Hf O O O O Hf Hf Hf O O O Hf Hf O O O O O O O Hf Hf Hf Hf O O Hf Hf O O O O Hf O O Hf Hf O Hf O Hf O O O Hf O O O O O O Hf O O O O O O O Sr O O O O Ta O Sr Sr Sr Sr O O Ta O Sr O", "tags": "0100101111100111011011101001101010000000011100100110101000010000011011102121121212222122211211122112222222111111122211111211211212121212222212111111111111111111111", "positions_angstrom": [[6.782, 2.084, 7.356], [9.529, 8.134, 10.795], [2.41, 1.189, 8.153], [6.141, 0.869, 5.116], [2.501, 4.488, 11.029], [6.708, 7.78, 6.384], [5.349, 7.327, 12.047], [10.247, 1.953, 10.838], [10.157, 4.776, 9.601], [6.488, 8.414, 11.587], [2.841, 3.464, 12.243], [4.824, 8.987, 5.237], [7.979, 6.825, 6.802], [5.157, 1.974, 12.009], [4.998, 5.971, 9.727], [1.025, 4.88, 10.531], [10.348, 5.186, 8.038], [2.318, 0.503, 9.621], [8.561, 7.332, 9.752], [9.706, 1.882, 7.758], [1.254, 1.412, 10.442], [7.694, 8.468, 12.675], [8.946, 5.763, 10.073], [5.014, 4.557, 7.553], [5.158, 0.751, 10.956], [10.426, 5.354, 6.422], [1.465, 5.712, 5.97], [0.741, 4.238, 16.096], [2.034, 9.435, 9.245], [2.702, 5.34, 8.248], [9.749, 3.275, 9.98], [10.083, 3.88, 5.866], [10.066, 2.212, 12.382], [9.359, 0.531, 8.592], [7.016, 2.098, 5.743], [4.957, 0.007, 5.844], [5.346, 5.989, 5.294], [6.513, 0.741, 8.213], [1.21, 9.049, 7.876], [5.143, 7.518, 5.904], [9.977, 2.309, 6.212], [7.063, 7.811, 10.2], [5.904, 1.175, 16.245], [9.901, 5.182, 15.976], [9.336, 6.486, 5.927], [7.905, 10.429, 8.231], [3.655, 0.465, 10.497], [2.366, 6.455, 7.121], [0.948, 1.643, 5.877], [5.831, 9.889, 11.547], [6.038, 1.184, 9.676], [7.331, 5.355, 6.992], [9.613, 6.667, 13.164], [8.602, 1.874, 5.403], [3.535, 3.811, 9.909], [1.222, 7.476, 7.666], [6.362, 3.542, 5.343], [3.753, 7.246, 6.767], [2.174, 0.802, 6.557], [4.746, 6.016, 11.336], [5.979, 4.816, 6.272], [10.334, 9.829, 8.152], [5.356, 10.391, 7.442], [4.13, 4.898, 8.869], [1.809, 9.721, 6.529], [3.128, 5.936, 11.512], [4.475, 3.318, 12.619], [3.577, 0.885, 5.736], [9.31, 0.797, 10.175], [5.298, 4.659, 12.051], [9.374, 8.095, 12.469], [8.545, 7.534, 8.122], [7.584, 5.072, 21.754], [0.576, 9.078, 17.798], [2.332, 6.191, 22.05], [5.726, 9.002, 19.66], [9.318, 1.215, 19.912], [9.334, 0.94, 22.051], [2.262, 3.714, 19.683], [7.582, 7.598, 21.561], [7.823, 3.843, 17.798], [4.082, 3.608, 23.15], [4.074, 2.351, 21.567], [5.832, 7.564, 23.513], [2.332, 0.942, 22.052], [0.813, 3.074, 15.026], [5.834, 6.19, 22.045], [4.081, 8.857, 23.148], [2.335, 4.757, 23.58], [2.371, 8.94, 19.583], [4.414, -0.178, 14.376], [0.579, 7.598, 21.564], [7.514, 7.871, 19.391], [2.201, -0.105, 18.142], [4.033, 2.594, 19.474], [5.835, 4.756, 23.574], [0.58, 2.348, 21.569], [7.598, 6.394, 17.951], [5.776, 0.008, 18.218], [5.833, 0.94, 22.05], [9.333, 2.312, 23.522], [2.33, 7.564, 23.52], [5.832, 10.004, 23.577], [2.333, 10.006, 23.578], [4.082, -0.175, 21.758], [7.582, 2.348, 21.566], [4.033, 3.914, 17.918], [9.355, 5.253, 18.197], [7.748, 2.588, 19.522], [0.571, 2.487, 19.453], [4.089, 7.812, 19.397], [0.608, 6.403, 18.036], [9.269, 8.939, 19.505], [0.582, 8.853, 23.149], [7.583, 8.852, 23.147], [9.333, 10.003, 23.578], [0.517, 1.146, 17.931], [0.624, 3.822, 17.718], [5.811, 6.45, 19.865], [9.333, -0.193, 17.899], [9.314, 6.464, 19.886], [7.583, -0.177, 21.76], [2.415, 5.179, 18.263], [5.839, 5.132, 18.166], [9.332, 7.561, 23.516], [0.553, 7.84, 19.445], [9.438, 3.795, 19.666], [7.584, 3.606, 23.146], [5.893, 1.199, 19.851], [9.332, 4.755, 23.576], [5.924, 3.691, 19.556], [0.583, 3.605, 23.153], [2.258, 1.188, 19.906], [5.832, 2.316, 23.518], [6.009, 4.293, 16.221], [0.583, -0.178, 21.759], [0.585, 5.07, 21.76], [2.331, 2.315, 23.523], [9.335, 6.189, 22.047], [4.074, 7.6, 21.564], [9.229, 10.019, 15.973], [4.082, 5.074, 21.759], [4.134, 6.408, 17.865], [2.301, -0.116, 16.099], [5.362, 8.008, 15.5], [4.115, 9.215, 17.631], [3.523, 1.994, 15.673], [2.147, 5.07, 16.15], [7.731, 1.397, 17.846], [2.408, 6.446, 19.895], [10.159, 9.222, 13.271], [7.056, 2.69, 16.319], [7.385, 9.306, 17.828], [6.983, 9.695, 14.86], [0.045, 0.834, 14.386], [4.262, 5.807, 15.01], [9.412, 4.277, 13.536], [4.559, 3.42, 14.181], [8.189, 2.549, 14.932], [3.781, 9.054, 15.521], [2.647, 7.755, 14.852], [0.267, 7.77, 15.346], [3.946, 1.201, 18.043]]}, "run_times": ["melt and quench of 2 cells with the learned potential PET-MAD, 64 runs (163 atoms): 2,571 to 5,003 s each on 4 vCPUs (AMD EPYC, Intel Xeon).", "r²SCAN relaxation, 128 runs (163 atoms): 130 to 856 s each on 16 vCPUs (AMD EPYC, Intel Xeon).", "HSE06 single point, 4 runs (163 atoms): 419 to 709 s each on 16 vCPUs (AMD EPYC, Intel Xeon)."]}